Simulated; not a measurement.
{"material": "Fm-3m BaF₂(111) on Im-3m Mo(111)", "what": "A dielectric film's permittivity, and the inverse capacitance of its ideal interface, calculated in r²SCAN+rVV10", "check_against_measurements": "The interface capacitance from this method failed its check against measurements, so it is only an ideal, abrupt interface's and shouldn't be taken for a real device's. On six measured capacitors it did worse than guessing, being about 60 m²/F too low for two of amorphous Al₂O₃, for which sapphire stood in, and from 7 too low to 9 too high for the others. The permittivities were far better than guessing, but also missed the bars that were set beforehand: the static one through a few crystals with soft modes, and the electronic one narrowly.", "cell": {"method": "Both lattices are from r²SCAN+rVV10 in VASP, and the electrode is strained to fit the film. This is the pair's smallest fit, whose faces needn't be those that would grow. The learned potential PET-MAD, with D3's dispersion, relaxed 32 placings and chose the endings and how the two lie. r²SCAN+rVV10 in our DFT code then relaxed the stack to 0.01 eV/Å, within any symmetry that it nearly had, and with the electrode's last 3 Å held where that potential left it. The DFT runs have no spin. It wasn't searched for unstable modes, and nothing tests whether the two would react.", "film": {"bulk_lattice_lengths_A": [6.155, 6.155, 6.155], "atoms": 18, "thickness_between_outer_atoms_A": 19.3, "plane_at_the_interface_before_relaxing": "1 F"}, "electrode": {"bulk_lattice_lengths_A": [3.149, 3.149, 3.149], "atoms": 11, "thickness_between_outer_atoms_A": 8.8, "plane_at_the_interface_before_relaxing": "1 Mo", "strain_in_the_plane": "−2.3% and −2.3%"}, "shortest_distance_across": "2.13 Å, from the electrode's Mo to the film's F"}, "definitions": "The permittivity is along the film's normal. For a film of thickness t, 1/C per area is t/(ε ε₀) plus this one interface's inverse capacitance, and a capacitor's other interface adds its own. t counts from where the film would begin if all its atoms had the density of its middle, and each Å by which that plane is moved into the film adds 11.29/ε m²/F. A negative value only means that the film acts thinner than t. The added oxide thickness is the same quantity in Å of SiO₂. The electrode's imperfect screening is included. A small part of that, the Fermi level's rise within its bands, was worked out from its levels outside the program. Here t counts from 1.09 Å above the electrode's highest atom. Our DFT code's own output counts t from the input's dielectric_boundary, midway between the two sides, and lacks that small part, so it prints another value.", "with_relaxed_ions": {"method": "r²SCAN+rVV10, on 7×7 k-points with 0.15 eV of Gaussian smearing. A charged sheet over the film draws in 3×10¹² electrons per cm², and the values come from a straight line through the potential's change in the film. The ions relax in its field, at 0 K, with the film free along its normal and in shear but clamped in its plane. Constant forces cancel those that the first relaxation left.", "program": "Our DFT code (PAW, 500 eV)", "known_error": "The permittivity was a median of 4% from measurements at room temperature, on 39 crystals, but four of the five measured above 30 came out 18 to 110% too high. The inverse capacitance failed its check, and in trials on about 40 stacks a thicker film, a tighter relaxation or an electrode's finer k-mesh moved it by up to 0.8 m²/F, but for one that then fell into another structure.", "errors_from_the_lines_bend_and_any_leak_alone": {"permittivity": 0.02, "inverse_capacitance_m2_per_F": 0.04}, "static_permittivity": 7.39, "inverse_interface_capacitance_m2_per_F": -0.5, "added_oxide_thickness_A": -0.2}, "with_frozen_ions": {"method": "r²SCAN+rVV10, on 7×7 k-points with 0.15 eV of Gaussian smearing. A charged sheet over the film draws in 3×10¹² electrons per cm², and the values come from a straight line through the potential's change in the film. The ions are frozen.", "program": "Our DFT code (PAW, 500 eV)", "known_error": "The permittivity was 5% too high on average, against 36 measured crystals. This inverse capacitance wasn't compared with measurements. A k-mesh twice as fine moved it by up to 0.3 m²/F on ten electrodes. VASP repeated it within 0.5 on five of the six stacks that had a value in both codes.", "errors_from_the_lines_bend_and_any_leak_alone": {"permittivity": 0.002, "inverse_capacitance_m2_per_F": 0.04}, "electronic_permittivity": 2.3, "inverse_interface_capacitance_m2_per_F": -1.6, "added_oxide_thickness_A": -0.6}, "bulk_crystal": {"method": "The dielectric response of the film's bulk crystal in r²SCAN+rVV10, along the film's normal, at 0 K and in a fixed cell", "program": "our DFT code", "known_error": "Against measurements, the electronic value was 5% too high on average (41 crystals). The static one was a median of 5% off (43), but up to 60% too high where a mode is soft, and over three times too high in rutile.", "pressure_at_this_lattice_GPa": 0.2, "static_permittivity": 7.33, "electronic_permittivity": 2.3}, "structure": {"about": "As relaxed above. The first 18 atoms are the film's.", "cell_in_the_plane_A": [[4.352, 0.0], [-2.176, 3.769]], "symbols": "F Ba F F Ba F F Ba F F Ba F F Ba F F Ba F Mo Mo Mo Mo Mo Mo Mo Mo Mo Mo Mo", "positions_A": "2.17 3.77 36.28; 2.17 1.26 35.48; 0.00 2.51 34.57; 2.17 1.26 32.85; 0.00 2.51 31.93; 0.00 0.00 31.04; 0.00 2.51 29.26; 0.00 0.00 28.37; 2.17 1.26 27.48; 0.00 0.00 25.70; 2.17 1.26 24.81; 0.00 2.51 23.92; 2.17 1.26 22.14; 0.00 2.51 21.25; 2.17 3.77 20.35; 0.00 2.51 18.60; -2.18 3.77 17.69; 2.17 1.26 16.95; 0.00 2.51 6.00; 2.17 1.26 6.73; 4.35 0.00 7.52; 0.00 2.51 8.51; 2.17 1.26 9.46; 4.35 0.00 10.38; 0.00 2.51 11.32; 2.17 1.26 12.21; 4.35 0.00 13.27; 0.00 2.51 14.03; 2.17 1.26 14.82"}, "run_times": ["structure search with the learned potential PET-MAD and D3 (29 atoms): 60 s on 16 vCPUs (AMD EPYC).", "r²SCAN+rVV10 relaxation of the stack in our DFT code (29 atoms): 40 s on 16 vCPUs (AMD EPYC).", "r²SCAN+rVV10 gating of the stack with frozen ions in our DFT code (29 atoms): 58 s on 16 vCPUs (AMD EPYC).", "r²SCAN+rVV10 gating of the stack with relaxed ions in our DFT code (29 atoms): 195 s on 16 vCPUs (AMD EPYC).", "r²SCAN+rVV10 dielectric response of the bulk crystal in our DFT code (3 atoms): 16 s on 16 vCPUs (AMD EPYC)."]}